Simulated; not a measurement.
{"formula": "Ba3MgGeN4", "space_group": "Pnna", "property": "Bader charges", "method": {"name": "r²SCAN, with Bader's analysis of the density", "program": "our DFT code", "known_error": "In our tests on over 100 crystals, our DFT code's and VASP's mean charges of an element differed by 0.01 e in the median, and by about 0.3 e at most, in perchlorates, where our DFT code's match a calculation with all the electrons."}, "notes": ["A Bader charge is not an oxidation state: in a salt it's usually smaller, and in an alloy it also counts how the atoms share the space.", "Our own script averages the atoms' charges, and gives any maximum of the density on a bond between two like atoms of a non-metal or metalloid to those atoms.", "The remaining notes are on the crystal's structure and ground state.", "The gap in r²SCAN is typically 20 to 30% too narrow, by our tests."], "values": {"mean_charges_e": {"Ba": 1.37, "Mg": 1.66, "Ge": 1.76, "N": -1.88}, "mean_basin_volumes_Å3": {"Ba": 25.1, "Mg": 5.7, "Ge": 9.8, "N": 19.0}}, "structure": {"cell": {"a": 6.217, "b": 10.576, "c": 10.141}, "sites": [["Ba", "4c", 0.25, 0, 0.0904], ["Ba", "8e", 0.1147, 0.1558, 0.41], ["Mg", "4d", 0.6618, 0.25, 0.25], ["Ge", "4c", 0.25, 0, 0.7666], ["N", "8e", 0.0282, 0.0838, 0.6661], ["N", "8e", 0.1315, 0.6352, 0.6334]], "relaxed_in": "r²SCAN", "starting_structure": "a calculated one from the Materials Project"}, "ground_state": {"method": "r²SCAN", "program": "our DFT code", "energy_above_hull_meV_per_atom": 0, "magnetic_order": "none"}, "run_times": {"this_property": ["Our DFT code, r²SCAN single point with Bader charges (36 atoms, 60 k-points): 20 s on 16 vCPUs (AMD EPYC)."]}}